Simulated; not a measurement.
{"formula": "Rb3OsH7", "space_group": "Fmm2", "property": "refractive index and optical absorption", "method": {"name": "r²SCAN by independent particles, moved to HSE06's gap, without excitons, local fields, phonons or spin–orbit coupling", "program": "dft", "known_error": "In our tests on 54 crystals with direct gaps over 1.2 eV, it missed the refractive index measured below the gap by 3% on average, while Abbe numbers were about a quarter too high, and absorption near the edge was often only half the measured."}, "notes": ["If p, d or f levels of Os form a band edge, spin–orbit coupling mixes them, which can brighten a weak or forbidden transition, though not one that parity forbids, and can shrink the spread between polarisations.", "If this gap lies between the filled and the empty d levels of Os, excitations within that shell can absorb light far below it.", "The onsets share the error of HSE06's gap. In our tests on 13 compounds of Ru, Rh or Os without moments, to which it gave under 2.3 eV, HSE06's gap was always wider than the measured one, by 0.35 eV on average.", "Coordinates of k are in the reciprocal axes of the conventional cell.", "The remaining notes are on the crystal's structure and ground state.", "The gap in r²SCAN is typically 20 to 30% too narrow, by our tests.", "With spin–orbit coupling a gap in r²SCAN is usually too narrow, so it needn't be nearer the real one than the gap without."], "caution": "Some of these results are doubtful; see the notes after them.", "values": {"refractive_index_at_long_wavelengths": 1.8, "electronic_permittivity": 3.24, "refractive_index_at_589_nm": 1.84, "refractive_index_at_589_nm_by_polarisation": {"along a": 1.83, "along b": 1.87, "along c": 1.83}, "birefringence_at_long_wavelengths": 0.03, "birefringence_at_589_nm": 0.04, "abbe_number": 28, "onset_of_direct_absorption_at_1_per_μm_eV": 4.21, "onset_above_band_gap_eV": 0.34, "onset_of_direct_absorption_at_10_per_μm_eV": 4.93, "direct_absorption_at_589_nm_per_μm": 0, "efficiency_of_an_ideal_solar_cell_0.5_μm_thick_by_direct_absorption_percent": 0.0}, "structure": {"cell": {"a": 8.652, "b": 9.255, "c": 8.478}, "sites": [["Rb", "4a", 0, 0, 0], ["Rb", "8b", 0.25, 0.25, 0.2369], ["Os", "4a", 0, 0, 0.4822], ["H", "4a", 0, 0, 0.6812], ["H", "8c", 0, 0.1871, 0.4825], ["H", "8d", 0.1102, 0, 0.3218], ["H", "8d", 0.1859, 0, 0.5387]], "relaxed_in": "r²SCAN", "starting_structure": "a calculated one from the Alexandria database"}, "ground_state": {"method": "r²SCAN", "program": "dft", "energy_above_hull_meV_per_atom": 0, "magnetic_order": "none"}, "notes_on_the_results": {"notes": ["Every transition is moved up by 0.84 eV, which makes the least direct gap 3.91 eV, as in HSE06. The band gap in HSE06 is 3.87 eV, and without phonons nothing is absorbed between the two.", "The transition across r²SCAN's least direct gap, at the zone-boundary point k = (0, 1, 0), is forbidden or nearly so: its Kane energy 2|p|²/m is under 0.01 eV. The first transition at that point whose mean Kane energy is 1 eV or more lies 2.20 eV higher.", "Some polarisation reaches 1 per μm at 4.17 eV, and at 4.26 eV all of them do, a spread of 0.09 eV. By axis, it is first reached at 4.25 eV along a, 4.17 eV along b and 4.26 eV along c.", "Up to 11 eV, the mean ε₂, smoothed by 0.1 eV, has peaks of 3.2 at 6.0 eV and 4.9 at 7.0 eV.", "Spin–orbit coupling, which is left out, narrows the least direct gap by 0.17 eV, and may move the onsets by as much."]}, "run_times": {"this_property": ["HSE06 single point with band energies (11 atoms, 3×3×3 k-mesh, bands at 5 k-points): 9 s on 16 vCPUs (Intel Xeon).", "r²SCAN single point with independent-particle optics (11 atoms, 5×5×5 k-mesh, 66 bands, k·p interpolation between the k-points): 41 s on 4 vCPUs (Intel Xeon).", "r²SCAN single point with independent-particle optics (11 atoms, 5×5×5 k-mesh, 1 k-point for the optics, 24 empty bands): 22 s on 4 vCPUs (Intel Xeon).", "Together these used 6.6 vCPU-minutes."]}}